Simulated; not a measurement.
{"formula": "Tl2ZrSe3", "space_group": "P2_1/m", "property": "Bader charges", "method": {"name": "r²SCAN+rVV10, with Bader's analysis of the density", "program": "our DFT code", "known_error": "In our tests on over 100 crystals, our DFT code's and VASP's mean charges of an element differed by 0.01 e in the median, and by about 0.3 e at most, in perchlorates, where our DFT code's match a calculation with all the electrons."}, "notes": ["Sites are numbered by element in the order of the structure's list, and are given only where an element's atoms differ by 0.05 e or more.", "A Bader charge is not an oxidation state: in a salt it's usually smaller, and in an alloy it also counts how the atoms share the space.", "Our own script averages the atoms' charges, and gives any maximum of the density on a bond between two like atoms of a non-metal or metalloid to those atoms.", "The values leave out spin–orbit coupling.", "The remaining notes are on the crystal's structure and ground state.", "Without spin–orbit coupling, a narrow gap in r²SCAN+rVV10 of a compound of Sb, Te, Hg or Tl can be too wide as well as too narrow."], "values": {"mean_charges_e": {"Tl": 0.56, "Zr": 2.02, "Se": -1.05}, "charges_of_unlike_sites_e": {"Se1": -0.96, "Se2": -1.05, "Se3": -1.12}, "mean_basin_volumes_Å3": {"Tl": 30.0, "Zr": 13.8, "Se": 31.3}}, "structure": {"cell": {"a": 8.101, "b": 3.915, "c": 10.643, "beta": 96.83}, "sites": [["Tl", "2e", 0.0659, 0.25, 0.1581], ["Tl", "2e", 0.7487, 0.25, 0.5036], ["Zr", "2e", 0.4085, 0.25, 0.8335], ["Se", "2e", 0.1279, 0.25, 0.6887], ["Se", "2e", 0.4504, 0.25, 0.2912], ["Se", "2e", 0.6946, 0.25, 0.0134]], "relaxed_in": "r²SCAN+rVV10", "starting_structure": "a calculated one from the Materials Cloud three-dimensional crystals database, as copied in the data set Massive Atomic Diversity"}, "ground_state": {"method": "r²SCAN+rVV10", "program": "our DFT code", "energy_above_hull_meV_per_atom": 0, "magnetic_order": "none"}, "run_times": {"this_property": ["Our DFT code, r²SCAN+rVV10 single point with Bader charges (12 atoms, 120 k-points): 15 s on 16 vCPUs (AMD EPYC)."]}}